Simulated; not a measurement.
{"material": "amorphous SiO₂/largely crystalline HfO₂ with an oxide layer of 50% B and 50% Lu", "family": "dipole layers between amorphous silica and largely crystalline hafnia", "design": {"dopant": "B", "codopant": "Lu", "share": 50}, "added_cations_1e14_per_cm2": {"B": 3.63, "Lu": 3.63}, "method": "Learned potentials made this structure. NEP89 quenched the two films, and PET-MAD relaxed them, and then, with every mass set to 25 u, melted the middle of the stack at 5000 K, held it at 3200 K for 4.5 ps, cooled it to 1400 K in 9 ps and then to 100 K, and relaxed it. r²SCAN at 500 eV (PAW, Γ point, dipole correction) then relaxed it for up to 12 steps, towards 0.12 eV/Å. Atoms tagged 0 stayed where the potentials put them, and those tagged 2 moved as one body. The undoped stacks' and crystalline oxides' values were calculated beforehand in the DFT code, with the same PAW files. A threshold shift is the vacuum step of a blank, which is the same stack with a layer of HfO₂, less this stack's.", "check_against_measurements": "This method missed its check: for six elements, differences between mean shifts were 0.32 V off, where 0.25 was allowed and predicting no change gives 0.44. That supports a large change's direction, and not its size. The other quantities are unchecked. No measured shift was compared for B. No measured shift was compared for Lu.", "limits": "There is no silicon channel, gate metal or fixed charge, and the layer was put at the interface by hand. The potentials have no explicit long-range electrostatics. PET-MAD's energies favour large dipoles more than r²SCAN's do, so it probably exaggerates differences between layers. The slab's free faces can set its gap. The melt's height is fixed by an assumed volume for each oxide, which the added thickness mostly repeats.", "note": "This is one small glass. Its step scatters from glass to glass by 0.6 to 1.2 V, depending on the layer, so only the mean of many is a prediction. A state's shares are as the DFT code divides it among the atoms, and another division would give other shares.", "zero_of_the_shifts": "The blank only adds HfO₂ to HfO₂, which should shift nothing, yet its vacuum step lies 0.26 ± 0.05 V from that of the stack with no layer, for an unknown cause. So the zero of these shifts is unsure by about that much, and those from the blank were mostly more negative than the measured ones. This layer's mean shift is negative from the blank and positive from the stack with no layer, so the calculation doesn't show which way it moves a threshold.", "threshold_shift_of_all_cells_V": {"mean": -0.141, "standard_error": 0.079, "cells": 125, "mean_from_the_stack_with_no_layer": 0.133}, "r2SCAN": {"vacuum_step_hafnia_less_silica_eV": -0.45, "slab_gap_eV": 3.613, "highest_filled_state_shares": {"O": 0.96, "Si": 0.0, "Hf": 0.04, "Lu": 0.0, "B": 0.0}, "lowest_empty_state_shares": {"O": 0.39, "Si": 0.03, "Hf": 0.48, "Lu": 0.09, "B": 0.01}, "threshold_shift_V": -0.816, "largest_force_left_eV_per_angstrom": 0.094, "dopants": {"B": {"effective_coordination_number": 2.94, "oxygen_bond_angstrom": 1.371, "share_of_its_oxygens_on_Si": 0.25, "share_of_its_oxygens_on_Hf": 0.75}, "Lu": {"effective_coordination_number": 5.08, "oxygen_bond_angstrom": 2.222, "share_of_its_oxygens_on_Si": 0.47, "share_of_its_oxygens_on_Hf": 0.68}}, "Si_O_Si_bridges": 40, "oxygens_on_one_Si": 16, "O_O_bonds": 0}, "structure_from_the_learned_potentials": {"cell_angstrom": [10.5, 10.5, 29.0], "elements": "O O Si O O O O O O Si Si O Si Si Si O O O Si O O O Si O O O Si Si O O Si O O O Si O Si O O Si O O O O O Si O Si O Si Si O O Si Si Si O O O O O Si O O O O Si Si O O O O Hf O O Hf Hf O O Hf O O O Hf O O O O O O O O O Hf O O O Hf Hf O O Hf O Hf O O Hf O Hf O Hf O O O Hf O Hf Hf O O O O O Hf Hf O Hf Hf Hf Hf O O O O O O Hf O O O O Hf O O O O O Lu Lu O B O B O O O Lu B O Lu B O O O", "tags": "01111011100000101111101111100001011011100010001001100011011011101101010121122121111122211211222211222111122221212111122222112112111111221122222211111111111111111111", "positions_angstrom": [[4.499, 5.243, 8.107], [4.315, 3.857, 10.3], [5.963, 1.596, 13.568], [8.417, 7.274, 12.912], [2.109, 10.251, 11.878], [5.368, 9.921, 7.937], [8.742, 5.37, 15.081], [8.7, 0.976, 10.613], [10.47, 5.76, 10.433], [0.792, 3.009, 8.757], [7.914, 2.068, 6.483], [8.447, 5.785, 8.616], [2.76, 0.124, 5.743], [0.438, 2.083, 5.972], [8.935, 6.232, 10.07], [2.792, 8.955, 5.329], [1.653, 5.857, 12.392], [8.977, 7.844, 10.341], [1.452, 6.326, 10.847], [7.917, 5.632, 11.177], [10.176, 9.201, 12.378], [0.823, 3.657, 5.588], [3.591, 10.278, 11.174], [6.212, 0.633, 9.912], [7.514, 9.426, 11.714], [8.626, 3.316, 12.0], [3.204, 2.793, 10.774], [3.788, 9.513, 8.13], [1.086, 4.467, 8.039], [6.609, 2.054, 5.478], [2.963, 7.455, 6.16], [5.078, 6.351, 10.641], [4.731, 3.863, 5.853], [6.841, 2.712, 14.406], [4.196, 5.386, 9.714], [4.02, 1.155, 5.324], [1.872, 4.468, 13.143], [1.456, 7.922, 11.023], [4.588, 9.483, 12.18], [8.201, 5.135, 7.159], [9.337, 1.757, 5.73], [6.716, 5.608, 6.59], [2.058, 2.624, 9.656], [8.079, 3.522, 7.187], [2.84, 0.066, 7.362], [6.01, 0.874, 8.352], [8.75, 7.219, 16.874], [5.057, 2.26, 6.01], [9.622, 5.495, 6.389], [9.466, 2.316, 11.078], [7.267, 0.432, 11.096], [3.342, 8.028, 7.637], [1.396, 0.926, 5.282], [5.08, 5.308, 6.578], [1.277, 8.945, 12.266], [1.187, 8.224, 15.177], [7.493, 1.018, 7.674], [0.135, 1.781, 12.084], [6.236, 0.189, 14.383], [1.676, 6.366, 6.177], [2.605, 5.807, 9.88], [9.746, 6.124, 16.149], [9.998, 3.022, 9.723], [4.261, 6.503, 5.779], [3.514, 9.586, 9.721], [2.245, 8.336, 16.393], [0.707, 5.04, 6.526], [8.84, 8.451, 11.862], [0.707, 1.94, 7.554], [2.49, 3.36, 12.126], [5.08, 1.998, 7.623], [6.674, 1.435, 12.172], [8.97, 4.773, 22.179], [7.093, 4.842, 17.827], [7.648, 9.783, 17.486], [3.718, 2.186, 23.284], [7.218, 2.187, 23.286], [0.409, 7.745, 18.742], [5.467, 6.135, 23.659], [2.014, 8.831, 18.374], [2.193, 2.109, 19.024], [5.312, 10.058, 19.957], [6.737, 4.928, 13.503], [9.251, 8.781, 18.437], [0.214, 8.91, 21.903], [8.971, 3.331, 23.708], [3.718, 8.909, 21.9], [5.227, 9.716, 16.589], [5.67, 7.459, 14.339], [3.722, 6.187, 21.7], [10.414, 5.154, 17.253], [1.964, 10.206, 20.028], [7.212, 8.908, 21.901], [8.963, 10.022, 22.186], [7.216, 6.189, 21.7], [8.964, 0.887, 23.658], [1.904, 4.959, 19.96], [0.086, 4.587, 19.115], [5.466, 10.025, 22.189], [7.223, 3.659, 21.892], [1.967, 3.328, 23.702], [0.286, 0.974, 19.61], [5.077, 2.554, 19.506], [7.166, 0.692, 16.135], [8.926, 5.167, 19.991], [0.218, 6.19, 21.699], [5.471, 4.775, 22.177], [5.467, 0.89, 23.665], [0.215, 7.432, 23.289], [10.086, 2.72, 19.121], [3.717, 7.433, 23.289], [5.902, 7.107, 17.858], [8.962, 8.577, 23.713], [5.472, 5.18, 20.022], [8.727, 5.001, 12.988], [3.53, 7.817, 19.055], [7.191, 6.036, 19.43], [0.216, 2.186, 23.282], [1.966, 6.133, 23.655], [3.72, 3.657, 21.89], [1.966, 0.886, 23.656], [0.214, 0.938, 21.699], [5.685, 4.426, 15.6], [5.426, 3.654, 17.873], [7.213, 7.433, 23.29], [3.669, 2.529, 17.172], [0.277, 0.783, 15.919], [1.966, 10.02, 22.184], [6.006, 8.968, 18.432], [3.63, 5.906, 19.484], [2.632, 4.463, 14.51], [6.252, 1.981, 17.098], [3.439, 10.421, 17.914], [0.304, 10.334, 17.818], [3.724, 0.938, 21.701], [1.966, 8.576, 23.711], [3.924, 1.059, 19.665], [4.45, 1.997, 13.637], [7.214, 0.939, 21.702], [0.218, 3.658, 21.888], [5.463, 8.58, 23.718], [1.97, 4.772, 22.177], [8.967, 6.135, 23.657], [5.469, 3.333, 23.704], [8.978, 1.349, 15.79], [1.413, 2.252, 16.778], [0.135, 9.442, 15.242], [6.206, 6.855, 12.31], [6.711, 6.322, 16.016], [9.286, 10.151, 19.942], [0.488, 2.413, 13.212], [0.291, 3.85, 13.338], [6.364, 4.008, 14.527], [7.652, 8.023, 19.401], [1.085, 1.756, 14.24], [3.941, 5.007, 17.827], [3.074, 2.511, 15.092], [3.977, 10.345, 16.657], [1.953, 8.42, 13.706], [4.533, 9.238, 14.261], [2.419, 2.346, 17.691], [3.347, 0.205, 15.523], [0.396, 6.814, 15.216], [3.883, 1.361, 11.0]]}, "structure_after_r2SCAN": {"cell_angstrom": [10.5, 10.5, 29.0], "elements": "O O Si O O O O O O Si Si O Si Si Si O O O Si O O O Si O O O Si Si O O Si O O O Si O Si O O Si O O O O O Si O Si O Si Si O O Si Si Si O O O O O Si O O O O Si Si O O O O Hf O O Hf Hf O O Hf O O O Hf O O O O O O O O O Hf O O O Hf Hf O O Hf O Hf O O Hf O Hf O Hf O O O Hf O Hf Hf O O O O O Hf Hf O Hf Hf Hf Hf O O O O O O Hf O O O O Hf O O O O O Lu Lu O B O B O O O Lu B O Lu B O O O", "tags": "01111011100000101111101111100001011011100010001001100011011011101101010121122121111122211211222211222111122221212111122222112112111111221122222211111111111111111111", "positions_angstrom": [[4.499, 5.243, 8.107], [4.26, 3.933, 10.328], [5.881, 1.747, 13.554], [8.374, 7.342, 12.882], [2.011, 10.36, 11.788], [5.368, 9.921, 7.937], [8.678, 5.517, 15.071], [8.639, 1.048, 10.616], [10.426, 5.842, 10.447], [0.792, 3.009, 8.757], [7.914, 2.068, 6.483], [8.447, 5.785, 8.616], [2.76, 0.124, 5.743], [0.438, 2.083, 5.972], [8.888, 6.292, 10.064], [2.792, 8.955, 5.329], [1.665, 5.98, 12.354], [8.903, 7.91, 10.308], [1.418, 6.419, 10.811], [7.85, 5.711, 11.159], [10.101, 9.286, 12.325], [0.823, 3.657, 5.588], [3.527, 10.354, 11.161], [6.162, 0.683, 9.918], [7.446, 9.499, 11.714], [8.559, 3.419, 11.951], [3.162, 2.856, 10.798], [3.788, 9.513, 8.13], [1.086, 4.467, 8.039], [6.609, 2.054, 5.478], [2.963, 7.455, 6.16], [5.022, 6.43, 10.61], [4.731, 3.863, 5.853], [6.792, 2.822, 14.423], [4.148, 5.441, 9.699], [4.02, 1.155, 5.324], [1.804, 4.588, 13.112], [1.403, 8.017, 10.972], [4.477, 9.557, 12.206], [8.201, 5.135, 7.159], [9.337, 1.757, 5.73], [6.716, 5.608, 6.59], [2.052, 2.626, 9.655], [8.079, 3.522, 7.187], [2.84, 0.066, 7.362], [6.01, 0.874, 8.352], [8.661, 7.391, 16.853], [5.057, 2.26, 6.01], [9.622, 5.495, 6.389], [9.402, 2.396, 11.059], [7.211, 0.512, 11.112], [3.342, 8.028, 7.637], [1.396, 0.926, 5.282], [5.08, 5.308, 6.578], [1.201, 9.05, 12.204], [1.097, 8.415, 15.145], [7.493, 1.018, 7.674], [0.054, 1.881, 12.089], [6.079, 0.342, 14.384], [1.676, 6.366, 6.177], [2.561, 5.89, 9.832], [9.667, 6.298, 16.136], [9.983, 3.052, 9.699], [4.261, 6.503, 5.779], [3.507, 9.636, 9.716], [2.184, 8.56, 16.334], [0.707, 5.04, 6.526], [8.77, 8.521, 11.828], [0.707, 1.94, 7.554], [2.391, 3.454, 12.103], [5.08, 1.998, 7.623], [6.626, 1.522, 12.181], [8.861, 5.015, 22.164], [6.998, 5.019, 17.837], [7.556, 9.982, 17.465], [3.61, 2.428, 23.269], [7.11, 2.429, 23.271], [0.336, 7.971, 18.69], [5.359, 6.377, 23.644], [1.929, 9.066, 18.34], [2.073, 2.328, 19.025], [5.21, 10.284, 19.928], [6.67, 5.007, 13.474], [9.162, 8.999, 18.423], [0.106, 9.151, 21.888], [8.862, 3.572, 23.693], [3.609, 9.15, 21.885], [5.123, 9.864, 16.604], [5.613, 7.578, 14.331], [3.614, 6.429, 21.686], [10.338, 5.346, 17.252], [1.863, 10.425, 20.002], [7.104, 9.149, 21.886], [8.854, 10.263, 22.171], [7.108, 6.43, 21.686], [8.855, 1.129, 23.643], [1.807, 5.182, 19.942], [-0.012, 4.79, 19.119], [5.357, 10.267, 22.174], [7.114, 3.9, 21.877], [1.859, 3.57, 23.687], [0.178, 1.192, 19.598], [4.957, 2.774, 19.521], [7.038, 0.887, 16.12], [8.831, 5.387, 19.979], [0.11, 6.431, 21.684], [5.362, 5.017, 22.162], [5.358, 1.132, 23.65], [0.106, 7.674, 23.274], [9.967, 2.932, 19.115], [3.608, 7.675, 23.274], [5.837, 7.306, 17.862], [8.854, 8.818, 23.698], [5.367, 5.411, 20.018], [8.656, 5.09, 12.979], [3.444, 8.043, 19.011], [7.097, 6.24, 19.428], [0.108, 2.427, 23.268], [1.858, 6.375, 23.64], [3.612, 3.899, 21.876], [1.858, 1.128, 23.641], [0.106, 1.18, 21.684], [5.627, 4.568, 15.59], [5.322, 3.844, 17.888], [7.104, 7.674, 23.275], [3.543, 2.792, 17.174], [0.157, 0.979, 15.906], [1.858, 10.262, 22.169], [5.938, 9.164, 18.44], [3.527, 6.132, 19.471], [2.542, 4.606, 14.487], [6.096, 2.134, 17.108], [3.318, 10.678, 17.869], [0.196, 10.543, 17.798], [3.616, 1.18, 21.686], [1.858, 8.818, 23.696], [3.814, 1.267, 19.656], [4.413, 2.289, 13.587], [7.105, 1.18, 21.687], [0.11, 3.9, 21.874], [5.355, 8.821, 23.703], [1.862, 5.014, 22.162], [8.858, 6.377, 23.642], [5.36, 3.574, 23.689], [8.86, 1.524, 15.787], [1.31, 2.412, 16.768], [0.054, 9.639, 15.208], [6.129, 6.921, 12.312], [6.633, 6.476, 16.043], [9.189, 10.356, 19.925], [0.411, 2.549, 13.191], [0.212, 3.992, 13.284], [6.301, 4.125, 14.528], [7.58, 8.229, 19.399], [1.012, 1.927, 14.234], [3.875, 5.238, 17.824], [3.004, 2.657, 15.087], [3.903, 10.546, 16.641], [1.86, 8.564, 13.664], [4.421, 9.317, 14.29], [2.301, 2.557, 17.692], [3.327, 0.418, 15.478], [0.315, 7.002, 15.209], [3.859, 1.432, 11.033]]}, "run_times": ["melt and quench of 2 cells with the learned potential PET-MAD, 64 runs (164 atoms): 3,859 to 5,714 s each on 4 vCPUs (AMD EPYC, Intel Xeon).", "r²SCAN relaxation, 127 runs (164 atoms): 118 to 786 s each on 16 vCPUs (AMD EPYC, Intel Xeon).", "HSE06 single point, 4 runs (164 atoms): 453 to 815 s each on 16 vCPUs (AMD EPYC, Intel Xeon)."]}